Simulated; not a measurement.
{"series": "the reactions of one O vacancy (at O149, a vacancy of O) in a stack of amorphous SiO₂ on monolayer MoS₂, by the reagent", "what_changes": "the reagent", "about": "These values are gathered from the members' own records, and the series may have further members that aren't given here. A pair of members is compared in the methods that have both. The methods disagree on it if two put it in opposite orders, each by more than any stated margin, and it's otherwise too close to tell if one is within that margin. Signs are counted likewise. A percentage is null where the mean size is within the margin. Agreement between methods doesn't show that they're right.", "quantities": [{"quantity": "the barrier from the start, in eV", "methods_and_checks": [{"for": ["H that leaves"], "about": "Plane-wave PAW DFT, with waves that fade out about a cutoff of 510 eV and end at 561, the one k-point (¼, ¼, ¼) and 0.01 eV of Gaussian smearing. A learned potential proposed each route, and r²SCAN and HSE06 each relaxed its ends and its elastic band, unless a member's note says otherwise. The other hybrids are single points on HSE06's path, and the other functionals on r²SCAN's. Each member has its own lowest route, so the partner atoms can differ, as well as what the series changes. A route has a start and an end. Each is this route's own local minimum, with the reactants or the products side by side, and their lowest form can lie well under it. In this stack r²SCAN has rVV10 and HSE06 has D3(BJ), and the others have no dispersion. Against 10 measured activation energies of H₂'s reaction with dangling bonds and of the H's loss, with zero-point terms, HSE06 was 0.35 eV off on average (16% of their size). That missed our marks, but beat predicting no change between like cases. The others' mean misses were: HISS 0.36 eV (17%), r²SCAN 0.39 eV (18%). At the Si and Ge of a channel, its barriers counted from H₂ in the gas were on average 0.33 eV too low (21%), and its energies to free an H atom 0.48 eV too high (18%). Some of the measured barriers count from H₂ dissolved in the oxide, which could move that first error by 0.1 eV (6%) either way. Those are all in Si, SiGe, SiC or SiO₂, and no other material's, passivant's or step's energy was checked."}, {"for": ["HCl", "HF", "H₂", "H₂O", "NH₃"], "about": "Plane-wave PAW DFT, with waves that fade out about a cutoff of 510 eV and end at 561, the one k-point (¼, ¼, ¼) and 0.01 eV of Gaussian smearing. A learned potential proposed each route, and r²SCAN and HSE06 each relaxed its ends and its elastic band, unless a member's note says otherwise. The other hybrids are single points on HSE06's path, and the other functionals on r²SCAN's. Each member has its own lowest route, so the partner atoms can differ, as well as what the series changes. A route has a start and an end. Each is this route's own local minimum, with the reactants or the products side by side, and their lowest form can lie well under it. A site alone was relaxed once from the clean stack's structure, with no search for lower forms. In this stack r²SCAN has rVV10 and HSE06 has D3(BJ), and the others have no dispersion. Against 10 measured activation energies of H₂'s reaction with dangling bonds and of the H's loss, with zero-point terms, HSE06 was 0.35 eV off on average (16% of their size). That missed our marks, but beat predicting no change between like cases. The others' mean misses were: HISS 0.36 eV (17%), r²SCAN 0.39 eV (18%). At the Si and Ge of a channel, its barriers counted from H₂ in the gas were on average 0.33 eV too low (21%), and its energies to free an H atom 0.48 eV too high (18%). Some of the measured barriers count from H₂ dissolved in the oxide, which could move that first error by 0.1 eV (6%) either way. Those are all in Si, SiGe, SiC or SiO₂, and no other material's, passivant's or step's energy was checked."}], "members": [{"member": "H that leaves", "note": "The step is Si–H–Si → Si–Si + H on a nearby anion, in a cell of charge +1. In r²SCAN an atom over 5 Å away moves by over 0.4 Å between the ends, so the energies may include a change in the stack itself. In r²SCAN another route's end, with the products placed otherwise, lies 0.06 eV under this one's, so the barrier from there is that much higher.", "HSE06": 2.79, "HISS": 3.04, "r²SCAN": 2.79}, {"member": "HCl", "note": "The step is Si–Si + HCl → Si–Cl + H–Si.", "HSE06": 0.96, "HISS": 1.04, "r²SCAN": 0.83, "RPBE": 1.11}, {"member": "HF", "note": "The step is Si–Si + HF → Si–F + H–Si.", "HSE06": 1.07, "HISS": 1.16, "r²SCAN": 0.95, "RPBE": 1.0}, {"member": "H₂", "note": "The step is Si–Si + H₂ → Si–H + H–Si. In HSE06 the program warned that an end may lie above its minimum, which would make the barrier from it too low.", "HSE06": 1.94, "HISS": 2.11, "r²SCAN": 1.88, "RPBE": 2.11}, {"member": "H₂O", "note": "The step is Si–Si + H₂O → Si–OH + H–Si. In r²SCAN another route's start, with the reactants placed otherwise, lies 0.22 eV under this one's, so the barrier from there is that much higher.", "HSE06": 1.05, "HISS": 1.14, "r²SCAN": 1.03, "RPBE": 1.09}, {"member": "NH₃", "note": "The step is Si–Si + NH₃ → Si–NH₂ + H–Si.", "HSE06": 1.38, "HISS": 1.44, "r²SCAN": 1.34, "RPBE": 1.62}], "agreement": {"margin": 0.05, "all methods": {"on_each_member's_sign": {"agree": 6, "disagree": 0}, "on_each_pair's_order": {"agree": 12, "disagree": 1, "too_close_to_tell": 2}}, "HISS against HSE06": {"on_each_member's_sign": {"agree": 6, "disagree": 0}, "on_each_pair's_order": {"agree": 14, "disagree": 0, "too_close_to_tell": 1}, "mean_difference": 0.123, "mean_absolute_difference_as_percent_of_the_mean_size": 8.1, "mean_absolute_difference_in_changes_between_members_as_percent_of_their_mean_size": 10.1}, "r²SCAN against HSE06": {"on_each_member's_sign": {"agree": 6, "disagree": 0}, "on_each_pair's_order": {"agree": 14, "disagree": 0, "too_close_to_tell": 1}, "mean_difference": -0.0617, "mean_absolute_difference_as_percent_of_the_mean_size": 4.0, "mean_absolute_difference_in_changes_between_members_as_percent_of_their_mean_size": 8.0}, "RPBE against HSE06": {"on_each_member's_sign": {"agree": 5, "disagree": 0}, "on_each_pair's_order": {"agree": 7, "disagree": 1, "too_close_to_tell": 2}, "mean_difference": 0.106, "mean_absolute_difference_as_percent_of_the_mean_size": 10.5, "mean_absolute_difference_in_changes_between_members_as_percent_of_their_mean_size": 32.8}}}, {"quantity": "the reverse barrier, in eV", "methods_and_checks": [{"for": ["H that leaves"], "about": "Plane-wave PAW DFT, with waves that fade out about a cutoff of 510 eV and end at 561, the one k-point (¼, ¼, ¼) and 0.01 eV of Gaussian smearing. A learned potential proposed each route, and r²SCAN and HSE06 each relaxed its ends and its elastic band, unless a member's note says otherwise. The other hybrids are single points on HSE06's path, and the other functionals on r²SCAN's. Each member has its own lowest route, so the partner atoms can differ, as well as what the series changes. A route has a start and an end. Each is this route's own local minimum, with the reactants or the products side by side, and their lowest form can lie well under it. In this stack r²SCAN has rVV10 and HSE06 has D3(BJ), and the others have no dispersion. Against 10 measured activation energies of H₂'s reaction with dangling bonds and of the H's loss, with zero-point terms, HSE06 was 0.35 eV off on average (16% of their size). That missed our marks, but beat predicting no change between like cases. The others' mean misses were: HISS 0.36 eV (17%), r²SCAN 0.39 eV (18%). At the Si and Ge of a channel, its barriers counted from H₂ in the gas were on average 0.33 eV too low (21%), and its energies to free an H atom 0.48 eV too high (18%). Some of the measured barriers count from H₂ dissolved in the oxide, which could move that first error by 0.1 eV (6%) either way. Those are all in Si, SiGe, SiC or SiO₂, and no other material's, passivant's or step's energy was checked."}, {"for": ["HCl", "HF", "H₂", "H₂O", "NH₃"], "about": "Plane-wave PAW DFT, with waves that fade out about a cutoff of 510 eV and end at 561, the one k-point (¼, ¼, ¼) and 0.01 eV of Gaussian smearing. A learned potential proposed each route, and r²SCAN and HSE06 each relaxed its ends and its elastic band, unless a member's note says otherwise. The other hybrids are single points on HSE06's path, and the other functionals on r²SCAN's. Each member has its own lowest route, so the partner atoms can differ, as well as what the series changes. A route has a start and an end. Each is this route's own local minimum, with the reactants or the products side by side, and their lowest form can lie well under it. A site alone was relaxed once from the clean stack's structure, with no search for lower forms. In this stack r²SCAN has rVV10 and HSE06 has D3(BJ), and the others have no dispersion. Against 10 measured activation energies of H₂'s reaction with dangling bonds and of the H's loss, with zero-point terms, HSE06 was 0.35 eV off on average (16% of their size). That missed our marks, but beat predicting no change between like cases. The others' mean misses were: HISS 0.36 eV (17%), r²SCAN 0.39 eV (18%). At the Si and Ge of a channel, its barriers counted from H₂ in the gas were on average 0.33 eV too low (21%), and its energies to free an H atom 0.48 eV too high (18%). Some of the measured barriers count from H₂ dissolved in the oxide, which could move that first error by 0.1 eV (6%) either way. Those are all in Si, SiGe, SiC or SiO₂, and no other material's, passivant's or step's energy was checked."}], "members": [{"member": "H that leaves", "note": "The step is Si–H–Si → Si–Si + H on a nearby anion, in a cell of charge +1. In r²SCAN an atom over 5 Å away moves by over 0.4 Å between the ends, so the energies may include a change in the stack itself. In r²SCAN another route's end, with the products placed otherwise, lies 0.06 eV under this one's, so the barrier from there is that much higher.", "HSE06": 2.16, "HISS": 2.37, "r²SCAN": 2.03}, {"member": "HCl", "note": "The step is Si–Si + HCl → Si–Cl + H–Si.", "HSE06": 2.98, "HISS": 3.23, "r²SCAN": 2.91, "RPBE": 2.73}, {"member": "HF", "note": "The step is Si–Si + HF → Si–F + H–Si.", "HSE06": 3.73, "HISS": 4.01, "r²SCAN": 3.71, "RPBE": 3.38}, {"member": "H₂", "note": "The step is Si–Si + H₂ → Si–H + H–Si. In HSE06 the program warned that an end may lie above its minimum, which would make the barrier from it too low.", "HSE06": 3.51, "HISS": 3.77, "r²SCAN": 3.45, "RPBE": 3.33}, {"member": "H₂O", "note": "The step is Si–Si + H₂O → Si–OH + H–Si. In r²SCAN another route's start, with the reactants placed otherwise, lies 0.22 eV under this one's, so the barrier from there is that much higher.", "HSE06": 3.31, "HISS": 3.58, "r²SCAN": 3.36, "RPBE": 3.06}, {"member": "NH₃", "note": "The step is Si–Si + NH₃ → Si–NH₂ + H–Si.", "HSE06": 2.7, "HISS": 2.95, "r²SCAN": 2.73, "RPBE": 2.48}], "agreement": {"margin": 0.05, "all methods": {"on_each_member's_sign": {"agree": 6, "disagree": 0}, "on_each_pair's_order": {"agree": 14, "disagree": 0, "too_close_to_tell": 1}}, "HISS against HSE06": {"on_each_member's_sign": {"agree": 6, "disagree": 0}, "on_each_pair's_order": {"agree": 15, "disagree": 0}, "mean_difference": 0.253, "mean_absolute_difference_as_percent_of_the_mean_size": 8.3, "mean_absolute_difference_in_changes_between_members_as_percent_of_their_mean_size": 4.0}, "r²SCAN against HSE06": {"on_each_member's_sign": {"agree": 6, "disagree": 0}, "on_each_pair's_order": {"agree": 15, "disagree": 0}, "mean_difference": -0.0333, "mean_absolute_difference_as_percent_of_the_mean_size": 2.0, "mean_absolute_difference_in_changes_between_members_as_percent_of_their_mean_size": 11.7}, "RPBE against HSE06": {"on_each_member's_sign": {"agree": 5, "disagree": 0}, "on_each_pair's_order": {"agree": 9, "disagree": 0, "too_close_to_tell": 1}, "mean_difference": -0.25, "mean_absolute_difference_as_percent_of_the_mean_size": 7.7, "mean_absolute_difference_in_changes_between_members_as_percent_of_their_mean_size": 14.3}}}, {"quantity": "the reaction energy, in eV", "methods_and_checks": [{"for": ["H that leaves"], "about": "Plane-wave PAW DFT, with waves that fade out about a cutoff of 510 eV and end at 561, the one k-point (¼, ¼, ¼) and 0.01 eV of Gaussian smearing. A learned potential proposed each route, and r²SCAN and HSE06 each relaxed its ends and its elastic band, unless a member's note says otherwise. The other hybrids are single points on HSE06's path, and the other functionals on r²SCAN's. Each member has its own lowest route, so the partner atoms can differ, as well as what the series changes. A route has a start and an end. Each is this route's own local minimum, with the reactants or the products side by side, and their lowest form can lie well under it. In this stack r²SCAN has rVV10 and HSE06 has D3(BJ), and the others have no dispersion. Against 10 measured activation energies of H₂'s reaction with dangling bonds and of the H's loss, with zero-point terms, HSE06 was 0.35 eV off on average (16% of their size). That missed our marks, but beat predicting no change between like cases. The others' mean misses were: HISS 0.36 eV (17%), r²SCAN 0.39 eV (18%). At the Si and Ge of a channel, its barriers counted from H₂ in the gas were on average 0.33 eV too low (21%), and its energies to free an H atom 0.48 eV too high (18%). Some of the measured barriers count from H₂ dissolved in the oxide, which could move that first error by 0.1 eV (6%) either way. Those are all in Si, SiGe, SiC or SiO₂, and no other material's, passivant's or step's energy was checked."}, {"for": ["HCl", "HF", "H₂", "H₂O", "NH₃"], "about": "Plane-wave PAW DFT, with waves that fade out about a cutoff of 510 eV and end at 561, the one k-point (¼, ¼, ¼) and 0.01 eV of Gaussian smearing. A learned potential proposed each route, and r²SCAN and HSE06 each relaxed its ends and its elastic band, unless a member's note says otherwise. The other hybrids are single points on HSE06's path, and the other functionals on r²SCAN's. Each member has its own lowest route, so the partner atoms can differ, as well as what the series changes. A route has a start and an end. Each is this route's own local minimum, with the reactants or the products side by side, and their lowest form can lie well under it. A site alone was relaxed once from the clean stack's structure, with no search for lower forms. In this stack r²SCAN has rVV10 and HSE06 has D3(BJ), and the others have no dispersion. Against 10 measured activation energies of H₂'s reaction with dangling bonds and of the H's loss, with zero-point terms, HSE06 was 0.35 eV off on average (16% of their size). That missed our marks, but beat predicting no change between like cases. The others' mean misses were: HISS 0.36 eV (17%), r²SCAN 0.39 eV (18%). At the Si and Ge of a channel, its barriers counted from H₂ in the gas were on average 0.33 eV too low (21%), and its energies to free an H atom 0.48 eV too high (18%). Some of the measured barriers count from H₂ dissolved in the oxide, which could move that first error by 0.1 eV (6%) either way. Those are all in Si, SiGe, SiC or SiO₂, and no other material's, passivant's or step's energy was checked."}], "members": [{"member": "H that leaves", "note": "The step is Si–H–Si → Si–Si + H on a nearby anion, in a cell of charge +1. In r²SCAN an atom over 5 Å away moves by over 0.4 Å between the ends, so the energies may include a change in the stack itself. In r²SCAN another route's end, with the products placed otherwise, lies 0.06 eV under this one's, so the barrier from there is that much higher.", "HSE06": 0.64, "HISS": 0.67, "r²SCAN": 0.76}, {"member": "HCl", "note": "The step is Si–Si + HCl → Si–Cl + H–Si.", "HSE06": -2.02, "HISS": -2.19, "r²SCAN": -2.08, "RPBE": -1.62}, {"member": "HF", "note": "The step is Si–Si + HF → Si–F + H–Si.", "HSE06": -2.66, "HISS": -2.85, "r²SCAN": -2.75, "RPBE": -2.38}, {"member": "H₂", "note": "The step is Si–Si + H₂ → Si–H + H–Si. In HSE06 the program warned that an end may lie above its minimum, which would make the barrier from it too low.", "HSE06": -1.56, "HISS": -1.66, "r²SCAN": -1.57, "RPBE": -1.22}, {"member": "H₂O", "note": "The step is Si–Si + H₂O → Si–OH + H–Si. In r²SCAN another route's start, with the reactants placed otherwise, lies 0.22 eV under this one's, so the barrier from there is that much higher.", "HSE06": -2.26, "HISS": -2.44, "r²SCAN": -2.32, "RPBE": -1.97}, {"member": "NH₃", "note": "The step is Si–Si + NH₃ → Si–NH₂ + H–Si.", "HSE06": -1.32, "HISS": -1.51, "r²SCAN": -1.39, "RPBE": -0.86}], "agreement": {"margin": 0.05, "all methods": {"on_each_member's_sign": {"agree": 6, "disagree": 0}, "on_each_pair's_order": {"agree": 15, "disagree": 0}}, "HISS against HSE06": {"on_each_member's_sign": {"agree": 6, "disagree": 0}, "on_each_pair's_order": {"agree": 15, "disagree": 0}, "mean_difference": -0.133, "mean_absolute_difference_as_percent_of_the_mean_size": 8.2, "mean_absolute_difference_in_changes_between_members_as_percent_of_their_mean_size": 7.0}, "r²SCAN against HSE06": {"on_each_member's_sign": {"agree": 6, "disagree": 0}, "on_each_pair's_order": {"agree": 15, "disagree": 0}, "mean_difference": -0.0283, "mean_absolute_difference_as_percent_of_the_mean_size": 3.9, "mean_absolute_difference_in_changes_between_members_as_percent_of_their_mean_size": 6.2}, "RPBE against HSE06": {"on_each_member's_sign": {"agree": 5, "disagree": 0}, "on_each_pair's_order": {"agree": 10, "disagree": 0}, "mean_difference": 0.354, "mean_absolute_difference_as_percent_of_the_mean_size": 18.0, "mean_absolute_difference_in_changes_between_members_as_percent_of_their_mean_size": 13.9}}}, {"quantity": "the top's height over the separated reactants, with the site neutral, any molecule in the gas and any carrier at the band edge of monolayer MoS₂, in eV", "methods_and_checks": ["Plane-wave PAW DFT, with waves that fade out about a cutoff of 510 eV and end at 561, the one k-point (¼, ¼, ¼) and 0.01 eV of Gaussian smearing. A learned potential proposed each route, and r²SCAN and HSE06 each relaxed its ends and its elastic band, unless a member's note says otherwise. The other hybrids are single points on HSE06's path, and the other functionals on r²SCAN's. Each member has its own lowest route, so the partner atoms can differ, as well as what the series changes. A route has a start and an end. Each is this route's own local minimum, with the reactants or the products side by side, and their lowest form can lie well under it. A site alone was relaxed once from the clean stack's structure, with no search for lower forms. In this stack r²SCAN has rVV10 and HSE06 has D3(BJ), and the others have no dispersion. Against 10 measured activation energies of H₂'s reaction with dangling bonds and of the H's loss, with zero-point terms, HSE06 was 0.35 eV off on average (16% of their size). That missed our marks, but beat predicting no change between like cases. The others' mean misses were: HISS 0.36 eV (17%), r²SCAN 0.39 eV (18%). At the Si and Ge of a channel, its barriers counted from H₂ in the gas were on average 0.33 eV too low (21%), and its energies to free an H atom 0.48 eV too high (18%). Some of the measured barriers count from H₂ dissolved in the oxide, which could move that first error by 0.1 eV (6%) either way. Those are all in Si, SiGe, SiC or SiO₂, and no other material's, passivant's or step's energy was checked."], "members": [{"member": "HCl", "note": "The step is Si–Si + HCl → Si–Cl + H–Si.", "HSE06": 0.34, "HISS": 0.83, "r²SCAN": 0.27, "RPBE": 1.13}, {"member": "HF", "note": "The step is Si–Si + HF → Si–F + H–Si.", "HSE06": 0.65, "HISS": 0.91, "r²SCAN": 0.45, "RPBE": 0.97}, {"member": "H₂", "note": "The step is Si–Si + H₂ → Si–H + H–Si. In HSE06 the program warned that an end may lie above its minimum, which would make the barrier from it too low.", "HSE06": 1.77, "HISS": 2.05, "r²SCAN": 1.75, "RPBE": 2.12}, {"member": "H₂O", "note": "The step is Si–Si + H₂O → Si–OH + H–Si. In r²SCAN another route's start, with the reactants placed otherwise, lies 0.22 eV under this one's, so the barrier from there is that much higher.", "HSE06": 0.51, "HISS": 0.85, "r²SCAN": 0.44, "RPBE": 1.11}, {"member": "NH₃", "note": "The step is Si–Si + NH₃ → Si–NH₂ + H–Si.", "HSE06": 0.34, "HISS": 0.76, "r²SCAN": 0.33, "RPBE": 1.1}], "agreement": {"margin": 0.05, "all methods": {"on_each_member's_sign": {"agree": 5, "disagree": 0}, "on_each_pair's_order": {"agree": 4, "disagree": 4, "too_close_to_tell": 2}}, "HISS against HSE06": {"on_each_member's_sign": {"agree": 5, "disagree": 0}, "on_each_pair's_order": {"agree": 8, "disagree": 0, "too_close_to_tell": 2}, "mean_difference": 0.358, "mean_absolute_difference_as_percent_of_the_mean_size": 49.6, "mean_absolute_difference_in_changes_between_members_as_percent_of_their_mean_size": 18.9}, "r²SCAN against HSE06": {"on_each_member's_sign": {"agree": 5, "disagree": 0}, "on_each_pair's_order": {"agree": 8, "disagree": 0, "too_close_to_tell": 2}, "mean_difference": -0.074, "mean_absolute_difference_as_percent_of_the_mean_size": 10.2, "mean_absolute_difference_in_changes_between_members_as_percent_of_their_mean_size": 13.6}, "RPBE against HSE06": {"on_each_member's_sign": {"agree": 5, "disagree": 0}, "on_each_pair's_order": {"agree": 4, "disagree": 3, "too_close_to_tell": 3}, "mean_difference": 0.564, "mean_absolute_difference_as_percent_of_the_mean_size": 78.1, "mean_absolute_difference_in_changes_between_members_as_percent_of_their_mean_size": 42.6}}}]}